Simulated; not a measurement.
{"formula": "Lu5Rh4Ge10", "space_group": "P4/mbm", "property": "relaxed structure and formation energy", "method": {"name": "r²SCAN", "program": "dft", "known_error": "On alloys and other crystals with few anions or none in our tests, it missed measured formation enthalpies by 0.05 eV per atom and volumes by 1.5% on average. Its competing phases and elements may have used any of our builds. Put on one zero, their energies agreed within 0.13 meV per atom in nine of ten, but about one magnetic run in fifty ended in another state."}, "notes": ["A learned potential took the relaxation's first steps, and DFT finished it. No distortion of lower symmetry was looked for, except any that an order of spins or orbitals brings, so the crystal may be unstable against one.", "The hull is built from a list of measured and predicted phases of these elements, in the same method. Most of those were relaxed by a learned potential and then loosely by DFT, which in a few left the potential's cell as it was.", "In our tests the cohesive energies of 22 transition metals missed by 0.4 eV per atom on average, and a compound carries its elements' errors in proportion.", "The states at the Fermi level are averaged over about 0.1 eV.", "A label such as Lu1 counts that element's sites, in the structure's order.", "The formation energy is relative to hcp Lu (ferromagnetic in r²SCAN, unlike the real metal; the moments lower that metal by about 25 meV per Lu atom), fcc Rh and diamond Ge.", "Our list of phases has no other structure of this formula, so none was compared."], "structure": {"cell": {"a": 12.869, "c": 4.216}, "sites": [["Lu", "2a", 0, 0, 0], ["Lu", "4h", 0.1132, 0.6132, 0.5], ["Lu", "4h", 0.3265, 0.8265, 0.5], ["Rh", "8i", 0.0204, 0.2455, 0], ["Ge", "4g", 0.4332, 0.9332, 0], ["Ge", "8i", 0.163, 0.7993, 0], ["Ge", "8j", 0.0064, 0.1557, 0.5]], "relaxed_in": "r²SCAN", "before_relaxation": {"source": "a calculated one from the Materials Project", "space_group": "P4/mbm", "cell": {"a": 13.032, "c": 4.213}, "sites": [["Lu", "2a", 0, 0, 0], ["Lu", "4h", 0.1131, 0.6131, 0.5], ["Lu", "4h", 0.325, 0.825, 0.5], ["Rh", "8i", 0.0206, 0.2471, 0], ["Ge", "4g", 0.4338, 0.9338, 0], ["Ge", "8i", 0.1619, 0.8004, 0], ["Ge", "8j", 0.0076, 0.1552, 0.5]]}}, "values": {"formation_energy_eV_per_atom": -0.787, "energy_above_hull_meV_per_atom": 0, "cohesive_energy_eV_per_atom": 5.11, "band_gap_eV": 0.0, "states_at_fermi_level_per_eV_per_atom": 0.34, "unenhanced_sommerfeld_coefficient_mJ_per_K2_per_mol_of_atoms": 0.81, "density_g_per_cm3": 9.57, "volume_Å3_per_atom": 18.37, "magnetic_order": "none", "dimensions_of_bonding": 3, "is_polar": false, "nearest_neighbours_Å": {"Rh–Ge": 2.41, "Ge–Ge": 2.43, "Lu–Ge": 2.87}, "neighbours": {"Lu1": "12 Ge (8 at 2.91 and 4 at 3.33 Å) and 4 Rh at 3.17 Å", "Lu2": "10 Ge (4 at 3.19, 4 at 3.25 and 2 at 3.35 Å) and 4 Rh at 3.27 Å", "Lu3": "8 Ge (2 at 2.87, 4 at 3.00 and 2 at 3.07 Å) and 4 Rh at 3.07 Å", "Rh": "5 Ge at 2.41 to 2.55 Å and 5 Lu (2 at 3.07, 1 at 3.17 and 2 at 3.27 Å)", "Ge1": "1 Ge at 2.43 Å, 2 Rh at 2.49 Å and 6 Lu (2 at 2.87 and 4 at 3.19 Å)", "Ge2": "2 Rh at 2.43 and 2.55 Å, 1 Ge at 2.48 Å and 5 Lu (2 at 3.00, 2 at 3.25 and 1 at 3.33 Å) [4 more Ge at 3.09 to 3.27 Å]", "Ge3": "2 Rh at 2.41 Å (122° apart), 4 Ge (2 at 2.84 and 2 at 3.09 Å) and 4 Lu (2 at 2.91, 1 at 3.07 and 1 at 3.35 Å) [2 more Ge at 3.27 Å]"}, "shortest_distances_of_other_pairs_Å": {"Lu–Lu": 3.77}, "lowest_mixture_of_other_formulas": [{"formula": "Lu2RhGe6", "space_group": "Cmce", "share_of_atoms": 0.432, "formation_energy_eV_per_atom": -0.569, "structure_is_by_analogy": true}, {"formula": "Lu4Rh7Ge6", "space_group": "Im-3m", "share_of_atoms": 0.395, "formation_energy_eV_per_atom": -0.999, "structure_is_from": "the Materials Project"}, {"formula": "Lu3Ge4", "space_group": "Cmcm", "share_of_atoms": 0.173, "formation_energy_eV_per_atom": -0.763, "structure_is_from": "the Materials Project"}], "energy_above_that_mixture_meV_per_atom": -15}, "measured": ["Measured: band gap 0 eV (tP38 (Co4Sc5Si10 type), a metal, no gap)."], "notes_on_the_results": {"notes": ["The relaxed crystal is itself among the listed phases, one from the Materials Project, and the Materials Project or the COD lists a sample in its space group.", "No lower state came from starting with parallel or opposed spins."]}, "run_times": {"relaxation_and_ground_state": ["The learned potential PET-MAD, first guess at the structure, which DFT may not use (38 atoms): 16 s on 4 vCPUs (AMD EPYC).", "r²SCAN single point (38 atoms, 12 k-points, spin-polarised): 62 s on 4 vCPUs (Intel Xeon).", "r²SCAN single point, 11 runs: from 16 s (38 atoms, 81 k-points, light settings) to 1.7 min (38 atoms, 81 k-points, spin-polarised, light settings) on 16 vCPUs, summing to 8.4 min.", "r²SCAN relaxation (38 atoms, 81 k-points, 5 steps): 95 s on 16 vCPUs (Intel Xeon).", "r²SCAN single point with band energies (38 atoms, 90 k-points, bands at 58 k-points): 91 s on 16 vCPUs (Intel Xeon).", "Together these used 3.1 vCPU-hours."]}}